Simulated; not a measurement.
{"formula": "Sr2YAg5S6", "space_group": "C2/m", "property": "point defect", "of": {"defect": "Li on Sr's site"}, "method": {"name": "HSE06 supercell at one k-point, with the atoms held where r²SCAN left them after a search in PBEsol, and corrected for its size", "program": "VASP 6.6.1, with our DFT code for the band gap and the permittivities, and pydefect 0.10.1 for the correction"}, "notes": ["Charges from +1 to −1 were calculated, in a supercell of 70 atoms whose images lie 11.2 Å apart. There, at one mean-value k-point, away from Γ, VASP relaxed eight defect structures with PBEsol, and then, with r²SCAN, the best at each charge that the defect held. A relaxation stops, often at its first step in the second functional, once it is predicted to gain under 4 meV more in the first or 8 meV in the second, and that gain is counted. One that runs out of steps may have up to 50 meV left. The size correction (after Kumagai and Oba) uses a static permittivity of 13.9 to 15.1 by axis.", "Only the nearest neighbours are listed, so longer bonds may be left out.", "A shallow level's depth isn't the hybrid's own, since the model takes its mass and permittivity from the study in r²SCAN.", "The remaining notes are on the crystal's structure and ground state.", "r²SCAN puts Cu's and Ag's filled d levels too high, so such a compound's gap is typically 0.6 to 1.1 eV too narrow, and can close."], "caution": "Some of these results are doubtful; see the notes after them.", "structure": {"cell": {"a": 13.724, "b": 4.048, "c": 11.226, "beta": 96.6}, "sites": [["Ag", "2a", 0, 0, 0], ["Ag", "4i", 0.0122, 0, 0.2509], ["Ag", "4i", 0.3479, 0, 0.0415], ["Sr", "4i", 0.2568, 0, 0.6953], ["Y", "2d", 0, 0.5, 0.5], ["S", "4i", 0.1289, 0, 0.4504], ["S", "4i", 0.1579, 0, 0.1135], ["S", "4i", 0.3998, 0, 0.271]], "relaxed_in": "r²SCAN", "starting_structure": "a calculated one, made by putting other elements into a structure from the Materials Project or the Crystallography Open Database and relaxing it with the learned potential PET-OMat"}, "values": {"host_band_gap_eV": 2.29, "stable_charges": [0, -1], "transition_levels": [{"charges": "0/-1", "above_valence_band_eV": 0.06, "below_conduction_band_eV": 2.23, "kind": "shallow acceptor"}]}, "ground_state": {"method": "r²SCAN", "program": "our DFT code", "energy_above_hull_meV_per_atom": 0, "magnetic_order": "none"}, "notes_on_the_results": {"notes": ["VASP then ran HSE06 on two of the defect's structures and on the perfect cell, with the atoms held. Those are the states that were stable in r²SCAN or might become so, and the hybrid hasn't tested any other charge. The valence-band top is the perfect cell's highest level, moved by r²SCAN's step from its k-point to the true top, and the gap of 2.3 eV is HSE06's by our DFT code.", "As the Fermi level rises through the gap, the defect's charge goes from 0 to −1. (0/−1) is shallow: no deeper state of its hole was found, and a hydrogen-like model with a calculated band mass of 0.91 free-electron masses binds it by roughly 0.059 eV. No positive state was found to be stable in the gap.", "Counting from the valence-band top, the study from r²SCAN's energies, in the same gap, has (0/−1) shallow, about 0.059 eV from the valence-band top by a hydrogen-like model.", "At a charge of −1, it has 3 S at 2.47 Å, where Sr had 7 S at 3.01 to 3.13 Å (of which 4 S are now 3.62 to 3.71 Å away), and lies 0.9 Å off the site.", "In HSE06 some of the charge is in a band at a charge of 0, so that state is left out.", "These further numbers aren't settled. A state at a charge of 0 isn't counted, since some of the charge is in a band. If it is counted, then by HSE06's own states, at 0 and −1, (0/−1) lies 0.14 eV above the valence-band top. The energy of so spread a hole depends on the cell. At its one k-point, the perfect crystal's highest filled level lies 0.10 eV below the valence-band top, and the hole gains up to 0.08 eV by exchange with itself."], "on_the_method": {"known_error": "Only two deep acceptors' levels were checked, which were 0.06 and 0.13 eV deeper than measured."}}, "run_times": {"this_property": ["Our DFT code, r²SCAN single point (14 atoms, 36 k-points): 16 s on 4 vCPUs (Intel Xeon Platinum 8488C).", "Our DFT code, HSE06 single point with band energies (14 atoms, 36 k-points, bands at 2 k-points): 69 s on 16 vCPUs (AMD EPYC).", "Our DFT code, r²SCAN single point with band energies (14 atoms, 96 k-points, bands at 4 k-points): 42 s on 4 vCPUs (Intel Xeon).", "Our DFT code, r²SCAN DFPT Γ-point phonons, permittivity and Born charges with their ground state (14 atoms, 60 k-points, further k-points of its own for the field's response): 82 s on 16 vCPUs (AMD EPYC).", "pydefect, finite-size charge corrections, 9 runs: 2 to 3 s each on 4 vCPUs (AMD EPYC), summing to 22 s.", "Its runs, timed or not, include those on the perfect crystal, and the semilocal search for the defect's structures."]}}